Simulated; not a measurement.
{"formula": "CsAg2HfF8", "space_group": "C2/m", "property": "band gap", "method": {"name": "HSE06, without phonons or spin–orbit coupling, but for the values that name the coupling", "program": "dft", "known_error": "We have no test on such magnets, and in our tests on 44 magnetic insulators of 3d metals HSE06 missed the measured gap by 0.7 eV on average."}, "notes": ["That is with the moments along c, and is only an estimate, since a magnet's band edges may be other states in the two methods.", "Coordinates of k are in the reciprocal axes of the conventional cell.", "The remaining notes are on the crystal's structure and ground state.", "r²SCAN can choose the wrong magnetic order, or give one to a crystal that really has none."], "caution": "The crystal's structure or ground state is in some doubt; see the notes after the results.", "structure": {"cell": {"a": 8.49, "b": 6.745, "c": 8.378, "beta": 109.53}, "sites": [["Cs", "2a", 0, 0, 0], ["Ag", "4i", 0.4496, 0, 0.7774], ["Hf", "2c", 0, 0, 0.5], ["F", "4i", 0.2456, 0, 0.5318], ["F", "4i", 0.3459, 0, 0.9891], ["F", "8j", 0.041, 0.2054, 0.6816]], "relaxed_in": "r²SCAN", "starting_structure": "a calculated one from the Alexandria database"}, "values": {"band_gap_eV": 1.03, "gap_type": "direct", "valence_top_at": "zone-boundary point k = (1, 0, 0)", "conduction_bottom_at": "zone-boundary point k = (1, 0, 0)", "least_direct_gap_eV": 1.03, "band_gap_with_spin_orbit_eV": 1.02, "sizes_of_the_largest_moments_within_atomic_spheres_μB": {"Ag": 0.3, "F": 0.16}}, "ground_state": {"method": "r²SCAN", "program": "dft", "energy_above_hull_meV_per_atom": 89, "band_gap_eV": 0.42, "band_gap_with_spin_orbit_eV": 0.42, "magnetic_order": "ferromagnetic", "kind_of_order_is_decided_in_this_method": false}, "notes_on_the_results": {"notes": ["Both edges belong to the minority spin.", "The gap with spin–orbit coupling is HSE06's, less the 0.01 eV that the coupling takes from the gap in r²SCAN on this structure.", "The remaining notes are on the crystal's structure and ground state.", "The magnetic order is undecided, since the lowest states are too close to rank with confidence.", "The gap depends on the order: in r²SCAN and on the same k-points, another state, with opposed spins and no net moment, has a gap that is 0.12 eV wider."]}, "run_times": {"this_property": ["HSE06 single point with band energies (12 atoms, 45 k-points, bands at 7 k-points, spin-polarised): 56 s on 16 vCPUs (Intel Xeon)."]}}